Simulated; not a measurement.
{"formula": "ScCo2P2", "space_group": "I4/mmm", "property": "relaxed structure and formation energy", "method": {"name": "r²SCAN", "program": "our DFT code", "known_error": "On magnetic metals in our tests, it missed measured formation enthalpies by 0.08 eV per atom and volumes by 2% on average. Its competing phases and elements may have used any of our builds. Put on one zero, their energies agreed within 0.13 meV per atom in nine of ten, but about one magnetic run in fifty ended in another state."}, "notes": ["A learned potential took the relaxation's first steps, and DFT finished it. No distortion of lower symmetry was looked for, except any that an order of spins or orbitals brings, so the crystal may be unstable against one.", "The hull is built from a list of measured and predicted phases of these elements, in the same method. Most of those were relaxed by a learned potential and then loosely by DFT, which in a few left the potential's cell as it was.", "In our tests the cohesive energies of 22 transition metals missed by 0.4 eV per atom on average, and a compound carries its elements' errors in proportion.", "The states at the Fermi level are averaged over about 0.1 eV.", "The formation energy is relative to hcp Sc (ferromagnetic in r²SCAN, unlike the real metal; the moments lower that metal by about 40 meV per Sc atom), ferromagnetic fcc Co (lower in r²SCAN than its usual form) and black P (measured enthalpies usually start from red P or else from white P, which lies higher).", "Our list of phases has no other structure of this formula, so none was compared.", "r²SCAN puts the magnetic metals Cr, Fe and Co too low in energy beside many of their compounds, so one that has been made can seem unstable, most of all where that element is among its competing phases. In our tests, the formation energies of CoSb, Co₂P, Zr₂Co, HfCo₂, FeGe, FeSi and Cr₃Si lay about 0.1 to 0.2 eV per atom above measured ones, but those of Pt's alloys with Cr or Fe (CrPt₃, FePt, FePt₃ and Fe₃Pt) lay about as far below.", "r²SCAN can give a metal moments that are too large, or that the real one lacks, and can choose the wrong order."], "values": {"formation_energy_eV_per_atom": -0.984, "energy_above_hull_meV_per_atom": 9, "cohesive_energy_eV_per_atom": 5.03, "band_gap_eV": 0.0, "states_at_fermi_level_per_eV_per_atom": 0.33, "unenhanced_sommerfeld_coefficient_mJ_per_K2_per_mol_of_atoms": 0.77, "density_g_per_cm3": 5.89, "volume_Å3_per_atom": 12.67, "magnetic_order": "antiferromagnetic", "kind_of_order_is_decided_in_this_method": true, "net_moment_μB_per_formula_unit": 0.0, "dimensions_of_bonding": 3, "is_polar": false, "nearest_neighbours_Å": {"Co–P": 2.19, "Sc–P": 2.87}, "neighbours": {"Sc": "8 P at 2.87 Å and 8 Co at 2.94 Å [2 more P at 3.43 Å]", "Co": "4 P at 2.19 Å, 4 Co at 2.64 Å and 4 Sc at 2.94 Å [CoP₄ tetrahedron, angles 106 to 117°]", "P": "4 Co at 2.19 Å, 1 P at 2.24 Å and 4 Sc at 2.87 Å"}, "shortest_distances_of_other_pairs_Å": {"Sc–Sc": 3.73}, "lowest_mixture_of_other_formulas": [{"formula": "ScCo5P3", "space_group": "Pnma", "share_of_atoms": 0.675, "formation_energy_eV_per_atom": -0.786, "structure_is_from": "the Materials Project"}, {"formula": "ScP", "space_group": "Fm-3m", "share_of_atoms": 0.25, "formation_energy_eV_per_atom": -1.693, "structure_is_from": "the Materials Project"}, {"formula": "CoP2", "space_group": "P2_1/c", "share_of_atoms": 0.075, "formation_energy_eV_per_atom": -0.519, "structure_is_from": "the Materials Project"}], "energy_above_that_mixture_meV_per_atom": 9}, "structure": {"cell": {"a": 3.731, "c": 9.099}, "sites": [["Sc", "2a", 0, 0, 0], ["Co", "4d", 0, 0.5, 0.25], ["P", "4e", 0, 0, 0.3768]], "relaxed_in": "r²SCAN", "before_relaxation": {"source": "a calculated one from the Open Quantum Materials Database", "space_group": "I4/mmm", "cell": {"a": 3.719, "c": 9.208}, "sites": [["Sc", "2a", 0, 0, 0], ["Co", "4d", 0, 0.5, 0.25], ["P", "4e", 0, 0, 0.3788]]}}, "repeats": [{"of": "relaxation and ground state", "report": ["VASP relaxed ScCo₂P₂ again in r²SCAN, from our DFT code's structure but with its own starting spins, with VASP's own PAW files and energies of the elements. Our DFT code's values are in brackets.", "It has space group I4/mmm, with a = 3.729 Å (3.731 Å), c = 9.093 Å (9.099 Å), and no atom shifted by more than 0.002 Å within the cell.", "Formation energy: −0.979 eV per atom (−0.984).", "Volume: 12.64 Å³ per atom (12.67).", "Gap: 0.00 eV (0.00).", "Net moment: 0.00 μB per formula unit (0.00).", "Largest site moment: 0.75 μB (0.75).", "Magnetism: antiferromagnetic, with no net moment. Spins are parallel out to 3.73 Å, and opposed in half of the Co–Co pairs at 4.55 Å and in half at 5.26 Å. The spins form (001) layers 4.5 Å apart, two up and two down. The moments within atomic spheres, whose radii are about 0.4 of each atom's shortest bond and so grow with it, are Co ±0.75 μB.", "This is the lowest state found from 12 collinear starts. On the structure relaxed from parallel spins, rougher runs with fewer k-points give the states these energies in meV per Co, by the share of Co–Co pairs that are opposed: this order (none at 2.64 Å and half at 4.55 Å), −3.7; none at 2.64 Å and all at 4.55 Å, −2.2; parallel, 0; 1/4 at 2.64 Å and all at 4.55 Å, +36. With each relaxed and with the full k-points, this state lies 5.4 meV per Co below parallel spins. The list leaves out further states, from +55 up."], "run_times": {"this_calculation": ["The learned potential PET-OMat, finite-difference Hessian to precondition DFT's relaxation, 7 runs: from 9 s (5 atoms) to 13 s (10 atoms) on 4 vCPUs (Intel Xeon), summing to 72 s."]}}], "notes_on_the_results": {"notes": ["Through its 8 P, Sc shares faces with 4 Sc, edges with 4 Sc and 8 Co, and corners with 16 Co. Through its 4 P, Co shares edges with 4 Sc and 4 Co, and corners with 8 Sc and 4 Co (Co–P–Co 117°).", "The relaxed crystal is itself among the listed phases, one from OQMD."]}, "run_times": {"relaxation_and_ground_state": ["The learned potential PET-OMat, first guess at the structure, which DFT may not use (5 atoms): 8 s on 4 vCPUs (Intel Xeon).", "Our DFT code, r²SCAN single point, 7 runs: from 6 s (5 atoms, 147 k-points, spin-polarised) to 21 s (5 atoms, 1,568 k-points, spin-polarised) on 4 vCPUs (AMD EPYC), summing to 97 s.", "Our DFT code, r²SCAN single point, 10 runs (spin-polarised): from 11 s (10 atoms, 432 k-points, light settings) to 23 s (20 atoms, 216 k-points, light settings) on 16 vCPUs (AMD EPYC), summing to 2.6 min.", "Our DFT code, r²SCAN relaxation (5 atoms, 576 k-points, spin-polarised, 6 steps): 16 s on 4 vCPUs (AMD EPYC).", "Our DFT code, r²SCAN relaxation, 3 runs (spin-polarised): from 18 s (10 atoms, 784 k-points, 5 steps) to 34 s (20 atoms, 392 k-points, 4 steps) on 16 vCPUs (AMD EPYC), summing to 72 s.", "Our DFT code, r²SCAN single point, 2 runs (spin-polarised, light settings): 37 s (5 atoms, 864 k-points) and 2.4 min (10 atoms, 432 k-points) on 4 vCPUs (AMD EPYC).", "Our DFT code, r²SCAN single point with band energies (20 atoms, 392 k-points, bands at 102 k-points, spin-polarised): 34 s on 16 vCPUs (AMD EPYC).", "Together these used 89 vCPU-minutes."]}}